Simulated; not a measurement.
{"formula": "CsI", "space_group": "Pm-3m", "property": "the electronic and static permittivities, Born charges and optical vibrations at Γ", "method": {"name": "a repeat of the dielectric response, starting from the crystal as relaxed in r²SCAN+rVV10", "program": "VASP 6.6.1", "run_in": "r²SCAN+rVV10", "the_first_calculation_was_run_in": "r²SCAN+rVV10", "as_run": ["VASP calculated the response to a field from finite fields, and the vibrations at Γ from displacements in r²SCAN+rVV10, for the crystal as our DFT code relaxed it."], "by_quantity": ["birefringence: r²SCAN+rVV10, of the electrons alone, at long wavelengths; in size", "refractive index: r²SCAN+rVV10, of the electrons alone, at long wavelengths"], "the_first_calculation_in_general": "Perturbation theory gives the electronic permittivity and, except in most magnets, the Born charges. Where it can't take the ground state's functional, another stands in. Harmonic vibrations give the ions' part. Against measurements, r²SCAN's electronic permittivity was typically 5% off (HSE06's 2%), at worst 31% high or 66% low, and the top frequency 3%. Across 120 crystals, r²SCAN's static permittivity was typically 4% off below 20, and 21% above. Our DFT code gives the electrons' response and force constants. A repeat uses VASP. Our own scripts take slopes where runs give only forces or Berry phases, impose symmetry and sum rules, find the modes, and apply Gonze and Lee's formulas.", "caveats": ["VASP's response to a field is on a fixed k-mesh, and unlike our DFT code's has no test of its own error."]}, "notes": ["VASP calculated the response to a field from finite fields, and the vibrations at Γ from displacements in r²SCAN+rVV10, for the crystal as our DFT code relaxed it.", "VASP's response to a field is on a fixed k-mesh, and unlike our DFT code's has no test of its own error. We set its finite fields up to 2.5 times as strong as those from which VASP warns of tunnelling."], "structure": {"cell": {"a": 4.537}, "sites": [["Cs", "1a", 0, 0, 0], ["I", "1b", 0.5, 0.5, 0.5]], "relaxed_in": "r²SCAN+rVV10", "starting_structure": "a measured one from the Crystallography Open Database"}, "values": {"electronic_permittivity": 3.22, "static_permittivity": 6.3, "refractive_index": 1.793, "birefringence": 0, "lowest_optical_vibration_at_Γ_in_cm⁻¹": 66, "highest_vibration_at_Γ_without_the_longitudinal_shift_in_cm⁻¹": 66, "highest_vibration_at_Γ_with_the_longitudinal_shift_in_cm⁻¹": 92}, "notes_on_the_results": {"notes": ["Electronic permittivity ε∞, with the ions held: 3.22. Well below the gap and above the vibrations, the mean gives a refractive index of 1.793.", "Born charges in e, as means over directions: Cs +1.28, I −1.28.", "Static permittivity, with the ions free and the cell held: 6.31. The ions' part comes from the vibration at 66 cm⁻¹, whose kinetic energy is 51% I and 49% Cs.", "Optical vibrations at Γ, without the longitudinal shift, in cm⁻¹: 66* (×3). Those marked * are infrared-active. With the field that a long polar wave brings, the highest frequency in any direction is 92 cm⁻¹."]}, "run_times": {"this_calculation": ["VASP, r²SCAN+rVV10 finite-field permittivity and Born charges with their ground state (2 atoms, 4×4×4 k-mesh): 4.4 min on 16 vCPUs (AMD EPYC).", "VASP, r²SCAN+rVV10 forces in one displaced cell for Γ phonons, 2 runs (2 atoms, 5×5×5 k-mesh): 29 to 32 s each on 16 vCPUs.", "Together these used 86 vCPU-minutes."]}}